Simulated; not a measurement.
{"formula": "BaAuP", "space_group": "P6_3/mmc", "property": "plasma frequency and Fermi velocity", "method": {"name": "r²SCAN+rVV10", "program": "The DFT code and BoltzTraP2 26.3.1", "known_error": "In our tests on 28 metals, its plasma frequencies missed the measured ones by 13% in the median and were mostly too high, most of all in the magnets Fe and FeSn, at 1.7 and 2.6 times the measured."}, "notes": ["BoltzTraP2 interpolated the bands from 728 irreducible k-points. The sums over the Fermi surface are at 300 K, without spin–orbit coupling. The plasma frequency is Drude's, unscreened. All electrons are taken to have one mean free path λ, which isn't calculated. Correlations that make electrons heavier are left out."], "caution": "Some of these results are doubtful; see the notes after them.", "values": {"plasma_frequency_eV": 1.1, "rms_fermi_velocity_1e5_m_per_s": 3.9, "resistivity_times_mean_free_path_1e-16_ohm_m2": 167, "lowest_plasma_frequency_eV": 0.69, "highest_plasma_frequency_eV": 1.26, "resistivity_times_mean_free_path_along_best_axis_1e-16_ohm_m2": 136, "resistivity_times_mean_free_path_along_worst_axis_1e-16_ohm_m2": 305}, "structure": {"cell": {"a": 4.408, "c": 9.037}, "sites": [["Ba", "2a", 0, 0, 0], ["Au", "2c", "1/3", "2/3", 0.25], ["P", "2d", "1/3", "2/3", 0.75]], "relaxed_in": "r²SCAN+rVV10", "starting_structure": "a calculated one from the Materials Project"}, "ground_state": {"method": "r²SCAN+rVV10", "program": "dft", "energy_above_hull_meV_per_atom": 0, "magnetic_order": "none"}, "notes_on_the_results": {"notes": ["The plasma frequency is 1.26 eV in the ab plane and 0.69 along c, with a root mean square of 1.10.", "The resistivity times λ is 136 × 10⁻¹⁶ Ω m² in the ab plane and 305 along c, with a harmonic mean of 167.", "In this method it has few carriers, whose number rests on a slight overlap of the bands, so these figures are only rough."]}, "run_times": {"this_property": ["r²SCAN+rVV10 single point with band energies, 2 runs (6 atoms, 405 k-points): 18 s (bands at 48 k-points) and 26 s (bands at 135 k-points) on 4 vCPUs (Intel Xeon).", "r²SCAN+rVV10 single point with band energies, 5 runs (6 atoms, 405 k-points): from 6 s (bands at 288 k-points) to 20 s (bands at 728 k-points) on 16 vCPUs, summing to 51 s.", "BoltzTraP2, band interpolation and Boltzmann transport, 4 runs (6 atoms, 6 bands): from 3 s (135 irreducible k-points) to 6 s (728 irreducible k-points) on 4 vCPUs, summing to 18 s.", "Together these used 18 vCPU-minutes."]}}